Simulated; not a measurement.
{"step": "O–H → H on another O, sought towards the channel's middle, in a cell of charge +1", "site": "one of the stack's own O atoms", "place": "1.2 Å into the β-Ga₂O₃ from interface 2, β-Ga₂O₃(-201) over amorphous SiO₂", "stack": "amorphous SiO₂ on β-Ga₂O₃(-201)", "series": ["a proton's hop in amorphous SiO₂, towards the channel's middle, in a stack of amorphous SiO₂ on β-Ga₂O₃(-201), by its depth at interface 2, β-Ga₂O₃(-201) over amorphous SiO₂"], "model": "The clean cell has 249 atoms and is 10.6 × 10.6 Å in the plane. It repeats 14 Å of β-Ga₂O₃ and 13 Å of amorphous SiO₂, with no vacuum. The periodic stack has 14 Å of β-Ga₂O₃(-201), at its own lattice, and 13 Å of amorphous SiO₂, with two abrupt interfaces and no hydrogen. The glass was melted and quenched between the crystal's faces, with springs to keep the crystal whole, on the learned potential NEP89, and then annealed on the learned potential PET-MAD, while a restraint kept the layers from polarising along the normal. This one was chosen from 8 that r²SCAN relaxed, by their energies, gaps, built-in fields and odd coordinations. r²SCAN aged it by keeping whichever of 210 local disturbances lowered it, and relaxed its atoms and its period. In r²SCAN its highest filled orbital is a tail state, mostly on one O atom. It is one model of many possible local structures. In HSE06 the clean stack has filled states on O up to 0.4 eV over the crystal's valence edge, which can take a hole from a defect.", "method": "Plane-wave PAW DFT in our DFT code, with waves that fade out about a cutoff of 510 eV and end at 561, the one k-point (¼, ¼, ¼) and 0.01 eV of Gaussian smearing. A model of springs sketched routes for this step, with its possible partners and the sides from which they meet. A learned potential followed those, and proposed 2 routes. The meta-GGA r²SCAN took a single point at each one's top, and relaxed the ends of each, with all atoms free in a fixed lattice. It ran a climbing-image nudged elastic band of five inner images on 1 of them. The screened hybrid HSE06 then relaxed that route's ends and band again. The values in the double range-separated hybrid HISS are single points on HSE06's structures. A charge's periodic images are removed by this study's own solution of Komsa and Pasquarello's model for layered dielectrics. A band edge is the bulk's in the same functional, lined up by the potential in its layer. Every functional's start, top and end were solved with a search for lower electronic states. This is one step at one site of one model, and another mechanism can be lower. The energies have no vibrations, tunnelling or temperature.", "known_errors": "Against 10 measured activation energies of H₂'s reaction with dangling bonds and of the H's loss, with zero-point terms, HSE06 was 0.35 eV off on average (16% of their size). That missed our marks, but beat predicting no change between like cases. The others' mean misses were: HISS 0.36 eV (17%), r²SCAN 0.39 eV (18%). At the Si and Ge of a channel, its barriers counted from H₂ in the gas were on average 0.33 eV too low (21%), and its energies to free an H atom 0.48 eV too high (18%). Some of the measured barriers count from H₂ dissolved in the oxide, which could move that first error by 0.1 eV (6%) either way. Those are all in Si, SiGe, SiC or SiO₂, and no other material's, passivant's or step's energy was checked. In 162 cases drawn at random, a wider search from another seed found a top over 0.1 eV lower in r²SCAN for 11, by up to 1.05 eV (65% of its barrier). In 124 cases, VASP's r²SCAN barrier on the same structures differed by 0.01 eV on average (0.9%).", "conventions": "The reaction energy is the end's less the start's. Each is this route's own local minimum, with the reactants or the products side by side, and their lowest form can lie well under it. Atoms keep their numbers in the clean stack, but for added ones and the site's own H, which follow those, and z runs across the layers. Each near atom is given in one periodic image, so a bond may cross the cell's edge. An IAO charge is an atom's charge in our DFT code's intrinsic atomic orbitals. This thin cell's gap is wider than the bulk's, so it can hold a carrier on atoms that it would leave in a thick layer.", "bonds_in_HSE06": {"broken": ["Ga15–O117", "O130–H250"], "formed": ["Ga9–O130", "Ga14–O130", "O117–H250"]}, "barrier_eV": {"HSE06": 0.88, "HISS": 0.94, "r²SCAN": 0.86}, "reverse_barrier_eV": {"HSE06": 1.14, "HISS": 1.24, "r²SCAN": 1.1}, "reaction_energy_eV": {"HSE06": -0.26, "HISS": -0.3, "r²SCAN": -0.24}, "agreement_of_the_functionals": {"spread_of_the_barrier": "0.08 eV, or 9% of HSE06's barrier", "all_give_the_reaction_energy_one_sign": true}, "paths": {"HSE06": {"distance_along_it_angstrom": [0.0, 0.82, 1.62, 2.39, 3.09, 3.85, 4.47], "uncorrected_energy_eV": [0.0, 0.05, 0.26, 0.88, 0.25, -0.16, -0.26], "lengths_angstrom": {"Ga9–O130": [2.5, 2.56, 2.55, 2.43, 2.32, 2.13, 2.12], "Ga14–O130": [2.51, 2.35, 2.2, 2.16, 2.06, 2.05, 2.07], "Ga15–O117": [2.26, 2.51, 2.73, 2.64, 2.84, 2.94, 2.79], "O117–H250": [2.45, 2.33, 2.01, 1.27, 0.97, 0.97, 0.98], "O130–H250": [0.99, 0.98, 0.97, 1.23, 1.87, 2.37, 2.56]}}, "r²SCAN": {"distance_along_it_angstrom": [0.0, 0.77, 1.76, 2.54, 3.2, 3.9, 4.62], "uncorrected_energy_eV": [0.0, 0.04, 0.27, 0.86, 0.3, -0.1, -0.24], "lengths_angstrom": {"Ga9–O130": [2.51, 2.53, 2.56, 2.44, 2.34, 2.17, 2.14], "Ga14–O130": [2.49, 2.43, 2.19, 2.15, 2.06, 2.05, 2.08], "Ga15–O117": [2.23, 2.32, 2.67, 2.62, 2.81, 2.93, 2.76], "O117–H250": [2.45, 2.37, 2.01, 1.27, 0.98, 0.97, 0.99], "O130–H250": [1.0, 1.0, 0.98, 1.24, 1.84, 2.31, 2.55]}}}, "hydrogen's_vibrations_in_r²SCAN": {"moving_atoms_with_all_others_held": ["H250"], "harmonic_modes_per_cm": {"start": [845, 1401, 2957], "top": ["1260i", 1219, 1719], "end": [855, 1213, 3079]}, "zero_point_energy_to_add_eV": {"barrier": {"H": -0.14, "D": -0.099}, "reverse_barrier": {"H": -0.137, "D": -0.097}, "reaction_energy": {"H": -0.003, "D": -0.002}}}, "rates": {"about": "Estimates as (kT/h) exp(−barrier/kT), with any zero-point term above, and with no entropy or tunnelling. They are for atoms that already lie as at that end, so the supply of a reactant isn't in them. A barrier under 0.15 eV has none, nor has a path with no top between its ends, or an end that is held or that lies over a dip. The isotope ratio is from the harmonic partition functions of the modes above. An error of 0.1 eV is a factor of 18 at 125 °C, and of 6 at 400 °C.", "forward at 125 °C": {"log10_per_second": {"HSE06": 3.6, "HISS": 2.8, "r²SCAN": 3.8}, "spread_in_decades": 1.0, "rate_over_that_with_D_for_every_moving_H": 3.5}, "forward at 400 °C": {"log10_per_second": {"HSE06": 7.6, "HISS": 7.2, "r²SCAN": 7.8}, "spread_in_decades": 0.6, "rate_over_that_with_D_for_every_moving_H": 2.2}, "reverse at 125 °C": {"log10_per_second": {"HSE06": 0.2, "HISS": -1.0, "r²SCAN": 0.7}, "spread_in_decades": 1.7, "rate_over_that_with_D_for_every_moving_H": 3.4}, "reverse at 400 °C": {"log10_per_second": {"HSE06": 5.6, "HISS": 4.9, "r²SCAN": 5.9}, "spread_in_decades": 1.0, "rate_over_that_with_D_for_every_moving_H": 2.2}}, "electrons_in_HSE06": {"gap of β-Ga₂O₃, eV": 4.19, "start": {"iao_charges": {"H250": 0.38, "O117": -0.73, "O130": -0.73}}, "top": {"iao_charges": {"H250": 0.36, "O117": -0.71, "O130": -0.77}}, "end": {"iao_charges": {"H250": 0.37, "O117": -0.68, "O130": -0.82}}}, "ends_in_HSE06": {"start": [{"atom": "H250", "bonds_angstrom": {"O130": 0.995}}, {"atom": "O117", "bonds_angstrom": {"Ga25": 1.93, "Ga10": 1.983, "Ga9": 2.015, "Ga15": 2.26}, "bond_angles_degrees": [94.4, 105.1, 111.9, 112.2, 114.5, 117.4]}, {"atom": "O130", "bonds_angstrom": {"H250": 0.995, "Si173": 1.687}, "bond_angles_degrees": [93.7]}], "end": [{"atom": "H250", "bonds_angstrom": {"O117": 0.985}}, {"atom": "O117", "bonds_angstrom": {"H250": 0.985, "Ga25": 1.97, "Ga9": 2.138, "Ga10": 2.169}, "bond_angles_degrees": [87.8, 93.5, 93.9, 119.5, 128.8, 135.4]}, {"atom": "O130", "bonds_angstrom": {"Si173": 1.645, "Ga14": 2.071, "Ga9": 2.121}, "bond_angles_degrees": [97.1, 116.3, 126.8]}]}, "near_atoms_in_HSE06_angstrom": {"start": {"H250": [0.44, -0.27, -1.13], "O130": [0.42, 0.72, -1.19], "O117": [-0.2, -0.75, 1.18], "Ga9": [1.7, -0.54, 0.54], "Ga15": [-1.62, 0.64, 0.11], "O126": [-1.75, -1.1, -0.95], "O106": [-0.85, 2.02, 1.1], "O140": [1.07, -1.96, -0.77], "O115": [1.82, 1.23, 1.34], "Ga10": [-0.46, -2.52, 0.33], "Si173": [0.58, 0.73, -2.87], "Ga14": [0.85, 2.66, 0.34], "O237": [-0.19, -0.68, -3.1], "Ga25": [-0.4, -0.66, 3.1], "Si153": [-1.61, -1.25, -2.6], "O131": [3.14, 0.02, -0.58], "O101": [-3.05, -0.04, 1.1], "O146": [-0.18, 3.51, -1.04], "O218": [2.1, 0.53, -3.35], "O88": [1.29, -0.27, 3.67], "O186": [-0.07, 2.03, -3.55], "O96": [0.43, -3.56, 1.63], "O80": [-1.57, 0.55, 3.85]}, "top, those over 0.1 Å from the start": {"H250": [0.0, 0.0, 0.0], "O130": [0.33, 0.78, -0.9], "O117": [-0.1, -0.74, 1.02], "Ga9": [1.82, -0.64, 0.38], "Ga15": [-1.93, 0.86, 0.01], "O126": [-1.85, -1.03, -0.91], "O140": [1.18, -2.11, -0.76], "Ga10": [-0.38, -2.57, 0.27], "Si173": [0.58, 0.62, -2.55], "Ga14": [0.79, 2.57, 0.23], "O237": [-0.17, -0.77, -2.87], "O131": [3.22, -0.01, -0.64], "O218": [2.08, 0.38, -3.07], "O186": [-0.03, 1.87, -3.4]}, "end, those over 0.1 Å from the start": {"H250": [-0.44, 0.22, 1.32], "O130": [0.47, 0.87, -0.98], "O117": [-0.17, -0.73, 1.41], "Ga9": [1.59, -0.47, 0.22], "Ga15": [-1.9, 0.82, -0.14], "O106": [-0.95, 1.91, 1.06], "O140": [0.99, -2.05, -0.73], "Si173": [0.65, 0.72, -2.61], "Ga14": [0.79, 2.57, 0.16], "O237": [-0.14, -0.66, -2.93], "Ga25": [-0.35, -0.73, 3.37], "O101": [-3.13, 0.02, 1.02], "O146": [-0.32, 3.54, -1.07], "O218": [2.14, 0.44, -3.15], "O186": [0.03, 1.96, -3.45], "O96": [0.33, -3.55, 1.63]}}, "run_times": ["r²SCAN relaxation in our DFT code (249 atoms): 51 s on 16 vCPUs (AMD EPYC).", "r²SCAN single point with a search for lower states in our DFT code, 4 runs (249 to 250 atoms): 101 to 447 s each on 16 vCPUs (AMD EPYC, Intel Xeon).", "sketches of the reaction's routes from a model of springs: 5 s on 2 vCPUs (AMD EPYC).", "searches for saddles and their ends with a learned potential, and not DFT (250 atoms): 28 s on one shared H100.", "r²SCAN single point in our DFT code, 2 runs (250 atoms): 60 to 73 s each on 16 vCPUs (Intel Xeon, Intel Xeon 6975P-C).", "r²SCAN relaxation of a reaction's end in our DFT code, 4 runs (250 atoms): 103 to 484 s each on 16 vCPUs (Intel Xeon).", "r²SCAN elastic band in our DFT code (250 atoms): 1,024 s on 16 vCPUs (Intel Xeon).", "HSE06 relaxation in our DFT code (249 atoms): 293 s on 16 vCPUs (AMD EPYC).", "HSE06 single point with a search for lower states in our DFT code (249 atoms): 37 s on one H200.", "HSE06 relaxation of a reaction's end in our DFT code, 2 runs (250 atoms): 421 to 1,657 s each on 16 vCPUs (AMD EPYC, Intel Xeon).", "HSE06 elastic band in our DFT code (250 atoms): 2,507 s on 32 vCPUs (Intel Xeon).", "HSE06 single point with a search for lower states in our DFT code, 3 runs (250 atoms): 650 to 721 s each on 32 vCPUs (AMD EPYC).", "HISS single point with a search for lower states in our DFT code, 3 runs (250 atoms): 1,028 to 2,137 s each on 32 vCPUs (Intel Xeon).", "HISS single point with a search for lower states in our DFT code (249 atoms): 61 s on one H100.", "r²SCAN displacements of hydrogen in our DFT code, 3 runs (250 atoms): 160 to 266 s each on 16 vCPUs (AMD EPYC, Intel Xeon)."]}